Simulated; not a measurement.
{"formula": "Sc3Zr2Ni2", "space_group": "C2/m", "property": "relaxed structure and formation energy", "method": {"name": "r²SCAN", "program": "dft", "known_error": "On alloys and other crystals with few anions or none in our tests, it missed measured formation enthalpies by 0.05 eV per atom and volumes by 1.5% on average. Its competing phases and elements may have used any of our builds. Put on one zero, their energies agreed within 0.13 meV per atom in nine of ten, but about one magnetic run in fifty ended in another state."}, "notes": ["A learned potential took the relaxation's first steps, and DFT finished it. No distortion of lower symmetry was looked for, except any that an order of spins or orbitals brings, so the crystal may be unstable against one.", "The hull is built from a list of measured and predicted phases of these elements, in the same method. Most of those were relaxed by a learned potential and then loosely by DFT, which in a few left the potential's cell as it was.", "In our tests the cohesive energies of 22 transition metals missed by 0.4 eV per atom on average, and a compound carries its elements' errors in proportion.", "The states at the Fermi level are averaged over about 0.1 eV.", "A label such as Sc1 counts that element's sites, in the structure's order.", "The formation energy is relative to hcp Sc (ferromagnetic in r²SCAN, unlike the real metal; the moments lower that metal by about 40 meV per Sc atom), ω-Zr (lower in r²SCAN than its usual form) and ferromagnetic fcc Ni.", "Our list of phases has no other structure of this formula, so none was compared."], "caution": "Some of these results are doubtful; see the notes after them.", "structure": {"cell": {"a": 11.231, "b": 3.259, "c": 8.336, "beta": 115.57}, "sites": [["Sc", "2a", 0, 0, 0], ["Sc", "4i", 0.1131, 0, 0.4339], ["Zr", "4i", 0.3371, 0, 0.1832], ["Ni", "4i", 0.3263, 0, 0.7667]], "relaxed_in": "r²SCAN", "before_relaxation": {"source": "a calculated one from the Alexandria database", "space_group": "C2/m", "cell": {"a": 11.312, "b": 3.258, "c": 8.364, "beta": 116.6}, "sites": [["Sc", "2a", 0, 0, 0], ["Sc", "4i", 0.1125, 0, 0.4382], ["Zr", "4i", 0.3381, 0, 0.1782], ["Ni", "4i", 0.3277, 0, 0.7643]]}}, "values": {"formation_energy_eV_per_atom": -0.256, "energy_above_hull_meV_per_atom": 50, "cohesive_energy_eV_per_atom": 4.94, "band_gap_eV": 0.0, "states_at_fermi_level_per_eV_per_atom": 0.85, "unenhanced_sommerfeld_coefficient_mJ_per_K2_per_mol_of_atoms": 2.0, "density_g_per_cm3": 5.25, "volume_Å3_per_atom": 19.66, "magnetic_order": "antiferromagnetic", "kind_of_order_is_decided_in_this_method": false, "net_moment_μB_per_formula_unit": 0.0, "dimensions_of_bonding": 3, "is_polar": false, "nearest_neighbours_Å": {"Zr–Ni": 2.62, "Sc–Ni": 2.63}, "neighbours": {"Sc1": "4 Ni at 2.64 Å, 4 Sc (2 at 3.26 and 2 at 3.28 Å) and 6 Zr (4 at 3.28 and 2 at 3.42 Å)", "Sc2": "3 Ni (2 at 2.63 and 1 at 2.77 Å), 6 Sc at 3.18 to 3.28 Å and 4 Zr (2 at 3.32 and 2 at 3.41 Å)", "Zr": "2 Ni at 2.62 Å (77° apart), 4 Zr at 3.26 Å and 7 Sc at 3.28 to 3.42 Å", "Ni": "2 Zr at 2.62 Å and 5 Sc (2 at 2.63, 2 at 2.64 and 1 at 2.77 Å)"}, "shortest_distances_of_other_pairs_Å": {"Ni–Ni": 3.26}, "lowest_mixture_of_other_formulas": [{"formula": "ScZrNi", "space_group": "Pnma", "share_of_atoms": 0.857, "formation_energy_eV_per_atom": -0.357, "structure_is_by_analogy": true}, {"formula": "Sc", "share_of_atoms": 0.143}], "energy_above_that_mixture_meV_per_atom": 50}, "notes_on_the_results": {"notes": ["The relaxed crystal is itself among the listed phases, one from Alexandria.", "The magnetic order is undecided, since the lowest states are too close to rank with confidence. DFT often gives a metal weak moments that the real one lacks, so this one's may not be real."]}, "run_times": {"relaxation_and_ground_state": ["The learned potential PET-OMat, first guess at the structure, which DFT may not use (7 atoms): 8 s on 4 vCPUs (AMD EPYC).", "r²SCAN single point, 6 runs (7 atoms): from 13 s (288 k-points, light settings) to 50 s (288 k-points, spin-polarised, light settings) on 4 vCPUs (AMD EPYC), summing to 2.9 min.", "r²SCAN single point, 16 runs (spin-polarised): from 13 s (14 atoms, 144 k-points, light settings) to 1.7 min (28 atoms, 96 k-points, light settings) on 16 vCPUs (AMD EPYC), summing to 9.3 min.", "r²SCAN relaxation, 2 runs (spin-polarised): 30 s (7 atoms, 288 k-points, 7 steps) and 66 s (14 atoms, 405 k-points, 4 steps) on 16 vCPUs (AMD EPYC).", "r²SCAN single point with band energies (14 atoms, 405 k-points, bands at 261 k-points, spin-polarised): 85 s on 16 vCPUs (AMD EPYC).", "Together these used 3.5 vCPU-hours."]}}